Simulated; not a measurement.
{"formula": "Hf4IrAg", "space_group": "P4/mmm", "property": "optical response and colour of a metal", "method": {"name": "r²SCAN", "program": "dft", "known_error": "In our tests on 21 metals, its reflectance near 633 nm missed the measured one by 4 percentage points in the median, but by 19 to 28 in copper, TiN and AuAl₂, and in an earlier test by 38 in VN."}, "notes": ["The spectrum is that of independent particles, without local fields or spin–orbit coupling. The free electrons' damping isn't calculated, but taken as 0.1 eV. The transitions between bands are smeared by 0.1 eV, and their lifetimes, which would smooth peaks and dips, are left out.", "A reflectance is a flat surface's at normal incidence, and the colour is that of its mirror reflection in daylight. They and ε are means over polarisations. The film is free-standing and has that mean ε, and the sunlight is AM1.5G. The sphere is far smaller than the wavelength, and a value for a range is a mean over photon energy. The dip is the lowest clear local minimum from 390 to 750 nm, and its place is only rough.", "The lowest plasmon is taken as the first energy at which ε₁ rises through zero with an ε₂ under 2, or under 5 if that zero is sharp. The strongest peak of energy loss can lie far higher. Over 8 eV ε₁ often grazes zero, so the plasmon can be many eV wide, and another zero could have counted. Its energy hasn't been tested against measurement."], "structure": {"cell": {"a": 3.232, "c": 11.274}, "sites": [["Hf", "2g", 0, 0, 0.3277], ["Hf", "2h", 0.5, 0.5, 0.1479], ["Ir", "1a", 0, 0, 0], ["Ag", "1d", 0.5, 0.5, 0.5]], "relaxed_in": "r²SCAN", "starting_structure": "a calculated one, made by putting other elements into a structure from the Materials Project or the Crystallography Open Database and relaxing it with the learned potential PET-OMat"}, "values": {"unscreened_plasma_energy_of_free_electrons_eV": 3.54, "least_unscreened_plasma_energy_over_polarisations_eV": 2.18, "polarisation_of_plasmon_and_onset": "across c", "lowest_plasmon_eV": 13.76, "interband_onset_eV": null, "reflectance_percent": {"450 nm": 49, "550 nm": 55, "633 nm": 50, "650 nm": 50}, "permittivity_at_633_nm": {"ε1": 4.8, "ε2": 20}, "dip_in_reflectance": {"wavelength_nm": 430, "reflectance_percent": 48}, "interband_ε2": {"0.5 eV": 45, "0.75 eV": 50, "1 eV": 38, "1.25 eV": 28, "1.5 eV": 26, "2 eV": 20, "3 eV": 17, "5 eV": 10}, "colour_CIELAB": {"L*": 78, "a*": -3, "b*": 4, "C*": 5}, "sunlight_absorbed_by_an_opaque_piece_percent": 43, "daylight_through_a_10_nm_film_percent": 21, "width_of_hyperbolic_range_eV": 0.0, "absorption_of_a_small_sphere_in_water_um2_per_um3": {"400 to 700 nm": 13, "700 to 1350 nm": 5.4}, "mean_interband_ε2_from_800_to_2500_nm": 37}, "ground_state": {"method": "r²SCAN", "program": "dft", "energy_above_hull_meV_per_atom": 53, "magnetic_order": "none"}, "notes_on_the_results": {"notes": ["The free electrons' plasma energy is 3.54 eV (4.1 across c and 2.2 along c). The plasmon is given for light polarised across c, where the crystal conducts best. That polarisation's ε₁ first rises through zero at 1.22 eV, but with an ε₂ of 25 that is too damped to count as a plasmon. The lowest zero that is sharp, or has little loss, is the plasmon at 13.76 eV.", "Up to 8 eV, the mean ε₂ of the transitions between bands has a local peak of 10 at 4.7 eV. For light polarised across c, the ε₂ of the transitions between bands is already over 1 at 0.3 eV, the lowest energy that is looked at, so no onset is given. A clear window, in which it stays under 1 just above the plasmon, is looked for only where the plasmon lies under 5 eV.", "At 633 nm, by axis, ε is 9.0 + 17i across c and −3.6 + 26i along c. Depending on the polarisation, it reflects 46% across c and 60% along c, a contrast of 15 points by the unrounded values.", "Between 0.5 and 5 eV, a small sphere of it in water absorbs with its most prominent peak at 4.12 eV, where its cross-section for each volume is 45 μm² per μm³ and ε is −1.5 + 8.6i for the polarisation that absorbs most. The sphere's plasmon needs ε₁ near −3.5 and a small ε₂.", "From 1.77 eV to 2.67 eV, ε₁ is negative for one polarisation and positive for another, and that is the widest of several such stretches. But to count as hyperbolic it has to be larger in size than ε₂ in both, and no such range is 0.05 eV wide. Within that stretch it comes nearest at 2.13 eV, where ε is 8.0 + 23i across c and −7.2 + 21i along c."]}, "run_times": {"this_property": ["r²SCAN single point with independent-particle optics (6 atoms, 484 k-points, 242-point k-mesh for the optics, 132 bands, k·p interpolation between the k-points): 92 s on 4 vCPUs (AMD EPYC)."]}}